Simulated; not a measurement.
{"material": "amorphous Si₈₄B₁₆ oxide", "family": "silicate glasses and oxynitrides", "design": {"base": "Si", "second": "B", "second_percent": 16, "third": null, "third_percent": 0, "fourth": null, "fourth_percent": 0, "nitrogen": 0}, "nominal_atomic_percent": {"B": 5.48, "O": 65.75, "Si": 28.77}, "method": "One cell of this glass, which learned potentials quenched from the melt and DFT then relaxed. One cell's values scatter about the glass's. Springs kept the hot anions from pairing. So fast a quench leaves more disorder than a real glass has, and the composition may really crystallise or unmix. VASP then calculated the cells in r²SCAN+rVV10 at one k-point, without spin. A learned potential proposes how the ions follow a strain or a field, and directions in which it slides are pinned. That can leave one cell's modulus a fifth too high. The moduli are Voigt's averages, an upper bound. Neighbours are counted within 1.32 times the cation's usual distance to its three nearest anions, and their means are over the cations. The mean bond length averages each kind of bond's median. The formation energy is from the elements' crystals and molecules, with no correction. The electrons' responses are plain r²SCAN's. The spectrum is of independent electrons on a finer mesh, with the empty bands raised by HSE06's shift. Tauc's line is fitted where α is 30,000 to 200,000 per cm, and no gap is given where it ends well below the cells' lowest transitions. The index is at 633 nm, from ε∞ in a finite field, with that spectrum's dispersion.", "check_against_measurements": {"summary": "Against measurements on dense films and bulk glasses of oxides and oxynitrides, this method's mean error, and its root-mean-square error in a change, were: density 1% low and 5% (45 cases); Young's modulus 18% low and 21% (29 cases); index 1% high and 3% (34 cases); dielectric constant κ 3% low and 37% (76 cases); Tauc gap 13% low and 23% (31 cases, and 1 with no value). Over amorphous materials of all sorts, they were 1% high and 2% for 50 bond lengths, and 1% high and 13% for 53 coordination numbers. No formation energy or thermal conductivity was compared.", "properties": {"density": {"bar": "met", "least_change_taken_as_resolved": "12%"}, "Young's modulus": {"bar": "missed, with an error in a change of 21% (23% among films), against a bar of 11% and 64% for predicting no change", "least_change_taken_as_resolved": "26%"}, "refractive index": {"bar": "missed, with an error in a change of 4.1% among films, against a bar of 3.5% and 19% for predicting no change", "least_change_taken_as_resolved": "7%"}, "dielectric constant κ": {"bar": "missed, with an error in a change of 37% (45% among films), against a bar of 15% and 90% for predicting no change", "least_change_taken_as_resolved": "57%"}, "Tauc gap": {"bar": "missed, with an error in a change of 23%, against a bar of 9% and 39% for predicting no change", "least_change_taken_as_resolved": "26%"}, "mean bond length": {"bar": "missed, with an error in a change of 2.7% among films, against a bar of 2% and 22% for predicting no change", "least_change_taken_as_resolved": "4%"}, "mean coordination number": {"bar": "missed, with an error in a change of 13% (15% among films), against a bar of 10% and 69% for predicting no change", "least_change_taken_as_resolved": "17%"}}}, "atoms_in_the_cell": {"B": 6, "O": 67, "Si": 29}, "density_g_per_cm3": 2.231, "youngs_modulus_gpa": 59.192, "mean_coordination": 3.829, "mean_bond_length_angstrom": 1.585, "formation_energy_ev_per_atom": -2.913, "bulk_modulus_gpa": 36.755, "shear_modulus_gpa": 24.031, "failures": [], "structure_from_the_learned_potential": {"cubic_cell_side_angstrom": 11.336, "positions_angstrom": {"B": [[11.176, 1.24, 8.953], [3.647, 3.956, 9.444], [2.949, 8.902, 7.217], [10.321, 6.724, 11.067], [1.351, 0.838, 4.287], [3.214, 5.849, 11.056]], "O": [[4.552, 1.173, 2.803], [2.575, 5.362, 5.894], [10.464, 3.635, 0.617], [5.565, 10.754, 6.592], [0.739, 0.009, 3.391], [3.859, 8.225, 6.445], [7.864, 4.0, 0.767], [5.249, 6.747, 4.712], [2.196, 4.924, 3.373], [6.183, 1.788, 4.766], [1.843, 2.994, 6.673], [0.42, 6.408, 4.471], [0.722, 10.068, 1.052], [5.865, 6.825, 9.373], [9.541, 6.111, 0.665], [6.648, 11.02, 3.366], [6.92, 1.926, 2.047], [10.629, 9.654, 7.738], [2.255, 1.794, 3.861], [6.882, 8.401, 2.843], [1.061, 0.701, 5.612], [9.475, 9.976, 1.01], [9.29, 7.083, 4.109], [1.626, 8.566, 7.184], [4.773, 9.249, 4.188], [0.992, 1.084, 8.24], [5.393, 9.695, 1.324], [3.247, 4.549, 8.289], [3.424, 9.917, 8.011], [7.248, 9.328, 5.233], [6.566, 8.589, 7.645], [5.877, 4.236, 4.464], [11.026, 8.712, 5.345], [8.162, 10.644, 7.344], [4.422, 3.32, 6.3], [3.723, 4.671, 10.589], [8.785, 1.681, 0.085], [4.655, 5.377, 2.497], [5.044, 9.221, 10.204], [3.265, 3.23, 1.782], [8.474, 7.215, 8.765], [2.779, 7.404, 4.207], [2.608, 5.771, 0.938], [7.042, 10.894, 11.086], [2.316, 0.805, 1.44], [8.552, 4.891, 5.254], [9.039, 9.915, 9.757], [10.98, 8.369, 2.682], [9.99, 0.717, 8.527], [3.945, 2.622, 9.526], [9.468, 4.704, 2.813], [10.874, 7.939, 0.024], [5.254, 0.584, 8.782], [6.292, 2.339, 10.739], [7.596, 8.475, 0.253], [10.552, 6.12, 9.851], [3.428, 7.04, 10.41], [10.779, 7.045, 7.396], [11.041, 1.17, 1.302], [7.052, 3.405, 6.721], [11.21, 1.916, 10.136], [5.467, 7.215, 0.634], [3.33, 0.867, 6.955], [7.201, 5.877, 3.116], [9.201, 4.905, 7.795], [6.917, 5.979, 7.1], [4.567, 0.438, 11.165]], "Si": [[9.437, 10.553, 8.325], [1.803, 1.393, 6.881], [6.372, 8.365, 1.325], [5.461, 10.434, 11.231], [10.814, 9.043, 1.222], [5.029, 1.564, 10.069], [0.871, 0.167, 1.768], [9.784, 6.304, 8.44], [5.874, 3.137, 5.612], [6.906, 9.855, 6.717], [10.364, 2.081, 0.172], [3.048, 4.061, 6.749], [7.419, 2.439, 0.58], [0.031, 8.493, 6.918], [6.094, 1.187, 3.246], [7.952, 4.77, 6.739], [6.36, 9.532, 3.898], [3.187, 4.808, 2.119], [8.636, 5.642, 3.836], [5.72, 5.6, 3.675], [9.312, 4.606, 1.204], [6.945, 7.149, 8.22], [1.976, 6.019, 4.528], [10.785, 7.673, 4.129], [8.328, 9.878, 11.19], [3.112, 1.773, 2.46], [4.388, 11.183, 7.616], [4.95, 7.604, 10.451], [4.153, 7.923, 4.888]]}}, "structure_relaxed_by_dft": {"cubic_cell_side_angstrom": 11.325, "positions_angstrom": {"B": [[11.178, 1.24, 8.953], [3.656, 3.963, 9.431], [2.946, 8.89, 7.21], [10.308, 6.723, 11.055], [1.354, 0.83, 4.292], [3.201, 5.849, 11.045]], "O": [[4.559, 1.162, 2.79], [2.57, 5.371, 5.886], [10.461, 3.641, 0.622], [5.562, 10.744, 6.578], [0.741, 0.0, 3.394], [3.853, 8.211, 6.433], [7.859, 4.003, 0.766], [5.244, 6.732, 4.707], [2.191, 4.917, 3.372], [6.179, 1.776, 4.762], [1.839, 2.999, 6.669], [0.413, 6.411, 4.464], [0.72, 10.058, 1.048], [5.851, 6.819, 9.36], [9.519, 6.116, 0.661], [6.657, 11.001, 3.349], [6.924, 1.927, 2.048], [10.613, 9.635, 7.744], [2.267, 1.783, 3.865], [6.881, 8.383, 2.834], [1.07, 0.691, 5.619], [9.458, 9.975, 1.016], [9.271, 7.086, 4.12], [1.623, 8.55, 7.178], [4.777, 9.236, 4.179], [1.007, 1.091, 8.242], [5.374, 9.673, 1.329], [3.254, 4.561, 8.277], [3.426, 9.905, 8.003], [7.249, 9.311, 5.226], [6.561, 8.583, 7.638], [5.868, 4.22, 4.445], [11.013, 8.715, 5.343], [8.155, 10.641, 7.333], [4.411, 3.323, 6.283], [3.717, 4.669, 10.584], [8.786, 1.681, 0.091], [4.646, 5.376, 2.485], [5.031, 9.216, 10.198], [3.266, 3.223, 1.784], [8.464, 7.203, 8.76], [2.777, 7.401, 4.186], [2.591, 5.764, 0.938], [7.023, 10.892, 11.097], [2.319, 0.796, 1.441], [8.535, 4.885, 5.248], [9.019, 9.916, 9.75], [10.961, 8.365, 2.679], [9.991, 0.719, 8.52], [3.962, 2.628, 9.502], [9.47, 4.707, 2.816], [10.858, 7.94, 0.019], [5.256, 0.573, 8.779], [6.295, 2.331, 10.729], [7.585, 8.467, 0.244], [10.542, 6.111, 9.841], [3.412, 7.042, 10.399], [10.763, 7.033, 7.381], [11.035, 1.176, 1.318], [7.039, 3.395, 6.717], [11.208, 1.909, 10.14], [5.46, 7.197, 0.626], [3.337, 0.871, 6.948], [7.195, 5.867, 3.104], [9.189, 4.89, 7.793], [6.908, 5.973, 7.088], [4.55, 0.446, 11.157]], "Si": [[9.427, 10.55, 8.319], [1.809, 1.398, 6.881], [6.363, 8.346, 1.319], [5.44, 10.427, 11.232], [10.797, 9.039, 1.219], [5.029, 1.564, 10.058], [0.872, 0.164, 1.772], [9.775, 6.291, 8.431], [5.864, 3.128, 5.602], [6.904, 9.846, 6.708], [10.364, 2.085, 0.183], [3.043, 4.07, 6.74], [7.419, 2.44, 0.581], [0.031, 8.483, 6.916], [6.099, 1.178, 3.24], [7.94, 4.758, 6.736], [6.365, 9.516, 3.888], [3.179, 4.802, 2.115], [8.627, 5.642, 3.834], [5.714, 5.588, 3.663], [9.305, 4.612, 1.206], [6.936, 7.141, 8.212], [1.97, 6.02, 4.518], [10.767, 7.677, 4.127], [8.312, 9.877, 11.183], [3.118, 1.765, 2.461], [4.389, 11.171, 7.608], [4.935, 7.599, 10.437], [4.151, 7.911, 4.878]]}}, "run_times": ["melt and quench on the learned potential PET-MAD-S 1.6, 6 runs (97 to 102 atoms): 2,787 to 5,733 s each on 4 vCPUs (AMD EPYC, Intel Xeon).", "r²SCAN+rVV10 relaxation in VASP, 6 runs (97 to 102 atoms): 210 to 390 s each on 16 vCPUs (AMD EPYC, Intel Xeon).", "r²SCAN response to a field in VASP, 4 runs (97 to 102 atoms): 854 to 2,209 s each on 16 vCPUs (AMD EPYC, Intel Xeon).", "r²SCAN response to a field in VASP (again, by damped steps, as the Born charges had missed their sum rule), 3 runs (97 to 102 atoms): 1,022 to 3,538 s each on 16 vCPUs (AMD EPYC, Intel Xeon).", "r²SCAN+rVV10 force constants in VASP, 4 runs (97 to 102 atoms): 629 to 827 s each on 16 vCPUs (AMD EPYC, Intel Xeon).", "r²SCAN+rVV10 elastic constants in VASP, 6 runs (97 to 102 atoms): 660 to 965 s each on 16 vCPUs (AMD EPYC, Intel Xeon).", "HSE06 levels in VASP, 4 runs (97 to 102 atoms): 113 to 166 s each on 16 vCPUs (AMD EPYC, Intel Xeon).", "r²SCAN optical spectrum in VASP, 4 runs (97 to 102 atoms): 359 to 608 s each on 16 vCPUs (AMD EPYC, Intel Xeon)."]}